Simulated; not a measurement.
{"formula": "CuAu3In", "space_group": "Pmmn", "property": "electric field gradients and quadrupole couplings", "method": {"name": "r²SCAN", "program": "dft", "known_error": "These runs use's own PAW data, which differ from the ground state's."}, "notes": ["The gradients are for atoms at rest. Vzz is the tensor's principal value of largest size. A coupling is the size of eQVzz/h, for the isotope's tabulated quadrupole moment Q (Stone, IAEA, INDC(NDS)-0833, 2021). A site's number counts its element's sites in the structure's order.", "Spin–orbit coupling is left out, which can move the gradients at and beside Au and In. In our tests it moved some heavy elements' by next to nothing, and Bi's in Bi₂Se₃ by over half."], "caution": "Some of these results are doubtful; see the notes after them.", "structure": {"origin_choice": 2, "cell": {"a": 4.198, "b": 5.518, "c": 7.929}, "sites": [["Cu", "2a", 0.25, 0.25, 0.1256], ["Au", "2b", 0.25, 0.75, 0.0672], ["Au", "4e", 0.25, 0.5004, 0.7421], ["In", "2b", 0.25, 0.75, 0.4358]], "relaxed_in": "r²SCAN", "starting_structure": "a calculated one from the Alexandria database"}, "values": {"sites": {"Cu": {"Vzz_1e21_V_per_m2": -2.36, "asymmetry": 0.21, "isotope": "63Cu", "quadrupole_coupling_size_MHz": 12.6, "highest_NQR_line_MHz": 6.33}, "Au1": {"Vzz_1e21_V_per_m2": 6.73, "asymmetry": 0.52, "Vzz_axis": "along b (towards a neighbouring Cu)", "isotope": "197Au", "quadrupole_coupling_size_MHz": 89.0, "highest_NQR_line_MHz": 46.5}, "Au2": {"Vzz_1e21_V_per_m2": -19.8, "asymmetry": 0.23, "Vzz_axis": "towards a neighbouring Au", "isotope": "197Au", "quadrupole_coupling_size_MHz": 262, "highest_NQR_line_MHz": 132}, "In": {"Vzz_1e21_V_per_m2": -11.3, "asymmetry": 0.66, "isotope": "115In", "quadrupole_coupling_size_MHz": 211, "highest_NQR_line_MHz": 33.9}}}, "ground_state": {"method": "r²SCAN", "program": "dft", "energy_above_hull_meV_per_atom": 52, "magnetic_order": "none"}, "notes_on_the_results": {"notes": ["By Löwdin's projections in the DFT code, Au1's d orbitals hold 9.76 electrons, and dxy + dx²−y² − (dxz + dyz)/2 − dz² is −0.03, with z along the axis of Vzz; Au2's d orbitals hold 9.70 electrons, and dxy + dx²−y² − (dxz + dyz)/2 − dz² is +0.02, with z along the axis of Vzz. These counts move charge from anions to cations, so they compare only between sites with like neighbours, and to about 0.03 electron. A positive imbalance makes Vzz more positive, but uneven p orbitals, which aren't counted, often outweigh it.", "The gradient at Au1 and Au2 is less sure than the known error says. Those of linear gold(I) were 11 to 38% too small, and those of square-planar gold(III) up to 1.9 mm/s off, most of all where the measured one is near zero.", "At Cu and In, a coarser mesh of k-points may change the gradient by up to a quarter, or by 0.04 × 10²¹ V/m² where it is small.", "The remaining notes are on the crystal's structure and ground state.", "Another structure of this formula, one from Alexandria in space group P2_1/c, lies 22 meV per atom below the crystal."]}, "run_times": {"this_property": ["r²SCAN single point with electric field gradients (10 atoms, 2,156 k-points): 35 s on 16 vCPUs (Intel Xeon).", "r²SCAN single point with electric field gradients on a coarser k-mesh as a check (10 atoms, 1,056 k-points): 1.8 min on 4 vCPUs (Intel Xeon).", "r²SCAN single point (10 atoms, 490 k-points): 2.0 min on 4 vCPUs (Intel Xeon).", "Together these used 24 vCPU-minutes."]}}